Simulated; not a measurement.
{"formula": "Ca3EuBr8", "space_group": "R-3m", "property": "magnetic ordering temperature, exchange couplings and magnons", "method": {"name": "r²SCAN+U (U = 5.4 eV on Eu) linear response, with a classical Monte Carlo", "program": "The DFT code and UppASD 6.0.2", "known_error": "It gave 0.5 to 2.9 times the measured one, and came within a quarter for none."}, "notes": ["These values belong to the calculated collinear order, which may well not be the real one, and another order would have others.", "The spins are turned slightly, with all the electrons free to relax, and the energy is mapped on E = −Σ J e·e over pairs of unit vectors, so a positive J favours parallel spins.", "The Curie–Weiss temperature is much rougher than an ordering temperature, and can have the wrong sign where couplings compete.", "A coupling's neighbours are the number of such pairs that an atom of its first site has, on average.", "With the same couplings, quantum spins S would have mean-field and Curie–Weiss temperatures (S + 1)/S times as large as these classical ones.", "The model leaves out the spins' dipolar energy, which matters where they order at a few kelvin.", "With a U the couplings and magnons may still be too strong. Classical spins order too low, which can hide that in the temperature.", "The remaining notes are on the crystal's structure and ground state.", "r²SCAN can make the volume of a compound of divalent Eu 5% too small.", "r²SCAN puts europium's filled 4f states too high, so the real gap may be much wider than r²SCAN's.", "r²SCAN+rVV10 can choose the wrong magnetic order, or give one to a crystal that really has none."], "caution": "Some of these results are doubtful; see the notes after them.", "values": {"curie_temperature_K": 5.2, "mean_field_temperature_K": 11, "curie_weiss_temperature_K": 11, "model_keeps_the_order": true, "magnon_bandwidth_meV": 1.2, "mean_spins_with_what_they_induce_μB": {"Eu": 7.0}, "chief_couplings": [{"pair": "Eu–Eu", "distance_Å": 4.27, "neighbours": 6, "J_meV": 0.46}]}, "structure": {"cell": {"a": 4.275, "c": 74.897}, "sites": [["Ca", "3a", 0, 0, 0], ["Ca", "6c", 0, 0, 0.0826], ["Eu", "3b", 0, 0, 0.5], ["Br", "6c", 0, 0, 0.1891], ["Br", "6c", 0, 0, 0.2712], ["Br", "6c", 0, 0, 0.3538], ["Br", "6c", 0, 0, 0.4364]], "relaxed_in": "r²SCAN+rVV10", "starting_structure": "a calculated one, made by putting other elements into a structure from the Materials Project or the Crystallography Open Database and relaxing it with the learned potential PET-OMat"}, "ground_state": {"method": "r²SCAN+rVV10", "program": "dft", "energy_above_hull_meV_per_atom": 21, "magnetic_order": "ferromagnetic", "kind_of_order_is_decided_in_this_method": false}, "notes_on_the_results": {"notes": ["Europium's couplings are weak, so they can be sensitive to the PAW data, to the U, and to the orbitals on which that acts, which here are orthogonalised pseudo-atomic ones.", "In this calculation it is an insulator.", "All of one atom's couplings add up to: Eu +2.78 meV. The model fades them out between 7 and 14 Å, and each sum is of the faded ones, though the chief couplings are given whole.", "In the model this order is stable against every small turn, so no spiral, canting or other order lies lower.", "In one direction its order has next to no stiffness, since its layers or chains are hardly coupled or since couplings cancel, and a lone layer or chain of such spins never quite orders. So the Monte Carlo's figure is only an estimate: the temperature at which the order spreads across the finite sample that was simulated, or across one of its layers. Whether and where the real crystal orders would depend on its anisotropy and on quantum fluctuations, which are left out.", "The magnons are from linear spin-wave theory without anisotropy, and some spins twist almost freely, at least in one direction, so no stiffness is given for the long waves.", "The response is on a k-mesh of 49 points, with a smearing of 0.05 eV.", "The remaining notes are on the crystal's structure and ground state.", "The magnetic order is undecided, since the lowest states are too close to rank with confidence."]}, "run_times": {"this_property": ["r²SCAN+U single point (12 atoms, 49 k-points, spin-polarised, light settings): 17 s on 4 vCPUs (Intel Xeon).", "r²SCAN+U single point with exchange couplings (12 atoms, 49 k-points, spin-polarised): 9.2 min on 4 vCPUs (Intel Xeon).", "UppASD, classical Heisenberg Monte Carlo temperature scan with the model's ground state and spin waves (1 spin and 18 couplings per cell, supercells of some thousands of spins): 3.1 min on 2 vCPUs (AMD EPYC).", "Together these used 44 vCPU-minutes."]}}